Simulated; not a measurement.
{"formula": "Cu6TaVS8", "space_group": "P-4m2", "property": "Seebeck coefficient against doping and temperature", "of": {"carriers": "electrons"}, "method": {"name": "Boltzmann equation at a constant relaxation time, on r²SCAN's bands with spin–orbit coupling", "program": "The DFT code and BoltzTraP2 26.3.1", "known_error": "In our only tests with gaps over 1 eV in r²SCAN, on three oxides and TiCoSb, whose gaps reach 2.2 eV, it fell short of all 14 measured coefficients, typically by a third."}, "notes": ["BoltzTraP2 interpolated the bands from 95 k-points that symmetry leaves distinct, and misses further points near the edges by about 2 meV.", "Each mass is that of one parabolic band with as many electrons and the same conductivity or Seebeck coefficient. Those are of the electrons alone, and count the undoped crystal's own among them.", "The values without an axis are for grains of all orientations side by side.", "While one sign of carrier conducts, the coefficient depends on how the relaxation time changes with energy, and not on its length. The second set of values has scattering in proportion to the density of states, which in doped crystals missed measurements by more, nearly always falling short, and sometimes had the wrong sign.", "The highest power factor is sought among the dopings of 10¹⁷ to 10²¹ per cm³ that give the coefficient the carriers' own sign, and leave the Fermi level within 0.5 eV of the gap.", "Doping only moves the Fermi level in the static crystal's bands, which is crude at 10²¹ per cm³. Phonon drag and polarons are left out, and whether the crystal can be so doped or so heated isn't calculated.", "The remaining notes are on the crystal's structure and ground state.", "r²SCAN puts Cu's and Ag's filled d levels too high, so such a compound's gap is typically 0.6 to 1.1 eV too narrow, and can close."], "caution": "Some of these results are doubtful; see the notes after them.", "values": {"net_doping_per_cm3": [1e+18, 1e+19, 1e+20, 1e+21], "seebeck_coefficient_microvolt_per_K": {"300 K": [-584, -388, -207, -101], "600 K": [-716, -518, -324, -149], "900 K": [-580, -564, -368, -175]}, "seebeck_coefficient_with_scattering_by_density_of_states_microvolt_per_K": {"300 K": [-506, -309, -124, 19], "600 K": [-620, -422, -227, -52], "900 K": [-478, -485, -290, -101]}, "seebeck_coefficient_by_axis_microvolt_per_K": {"a": {"300 K": [-574, -377, -193, -86], "600 K": [-704, -506, -312, -142], "900 K": [-553, -558, -363, -173]}, "c": {"300 K": [-604, -408, -232, -119], "600 K": [-734, -536, -340, -157], "900 K": [-617, -571, -375, -177]}}, "conductivity_over_relaxation_time_1e18_per_ohm_m_s": {"300 K": [0.013, 0.13, 1.2, 7.4], "600 K": [0.0073, 0.073, 0.7, 5.4], "900 K": [0.0054, 0.047, 0.46, 3.9]}, "conductivity_over_relaxation_time_by_axis_1e18_per_ohm_m_s": {"a": {"300 K": [0.013, 0.13, 1.2, 6.0], "600 K": [0.0065, 0.064, 0.61, 4.4], "900 K": [0.0046, 0.04, 0.39, 3.2]}, "c": {"300 K": [0.014, 0.14, 1.3, 10], "600 K": [0.0089, 0.089, 0.87, 7.3], "900 K": [0.0069, 0.061, 0.6, 5.2]}}, "undoped_seebeck_coefficient_microvolt_per_K": {"600 K": 666, "900 K": 554}, "undoped_seebeck_coefficient_with_scattering_by_density_of_states_microvolt_per_K": {"600 K": 720, "900 K": 559}, "undoped_seebeck_coefficient_by_axis_microvolt_per_K": {"a": {"600 K": 713, "900 K": 588}, "c": {"600 K": 584, "900 K": 495}}, "undoped_conductivity_over_relaxation_time_1e18_per_ohm_m_s": {"600 K": 3.3e-05, "900 K": 0.0041}, "undoped_conductivity_over_relaxation_time_by_axis_1e18_per_ohm_m_s": {"a": {"600 K": 3.2e-05, "900 K": 0.0039}, "c": {"600 K": 3.6e-05, "900 K": 0.0046}}, "undoped_carriers_of_each_sign_per_cm3": {"600 K": 1100000000000000.0, "900 K": 1.6e+17}, "fermi_level_above_the_conduction_band_bottom_eV": {"300 K": [-0.11, -0.05, 0.02, 0.11], "600 K": [-0.3, -0.19, -0.06, 0.07], "900 K": [-0.53, -0.35, -0.17, 0.02]}, "conductivity_mass_in_electron_masses": {"300 K": [2.1, 2.1, 2.3, 3.8], "600 K": [3.9, 3.9, 4.0, 5.2], "900 K": [6.0, 6.0, 6.1, 7.2]}, "seebeck_mass_in_electron_masses": {"300 K": [2.0, 2.0, 2.2, 3.6], "600 K": [2.8, 2.8, 2.9, 3.0], "900 K": [2.7, 2.7, 2.7, 2.6]}, "highest_power_factor_over_relaxation_time_1e10_W_per_m_K2_s": {"300 K": 7.6, "600 K": 12, "900 K": 12}, "doping_at_that_power_factor_per_cm3": {"300 K": 1e+21, "600 K": 7e+20, "900 K": 8e+20}, "seebeck_coefficient_at_that_power_factor_microvolt_per_K": {"300 K": -102, "600 K": -176, "900 K": -194}, "gap_of_these_bands_eV": 1.27}, "structure": {"cell": {"a": 7.685, "c": 5.438}, "sites": [["Cu", "1a", 0, 0, 0], ["Cu", "1b", 0.5, 0.5, 0], ["Cu", "4i", 0.2461, 0.2461, 0.5], ["Ta", "1c", 0.5, 0.5, 0.5], ["V", "1d", 0, 0, 0.5], ["S", "4j", 0.2336, 0, 0.2647], ["S", "4k", 0.2546, 0.5, 0.2562]], "relaxed_in": "r²SCAN", "starting_structure": "a calculated one from the Materials Project"}, "ground_state": {"method": "r²SCAN", "program": "dft", "energy_above_hull_meV_per_atom": 0, "magnetic_order": "none"}, "notes_on_the_results": {"notes": ["The undoped crystal's own electrons and holes change the coefficient by 10 μV/K or more up to 10¹⁸ per cm³ at 900 K, and the second set's often at heavier doping and lower temperature too. Those values hang on the gap, and on giving electrons and holes the same relaxation time. r²SCAN usually makes a gap too narrow. HSE06 gives these bands a gap of 2.14 eV.", "The bands have a gap of 1.27 eV, against a gap of 1.30 eV without spin–orbit coupling.", "Within 0.3 eV of their bottom, the conduction bands have minima at M (one valley) and at M (one valley, 0.10 eV higher). Valleys with a barrier of under 15 meV between them count as one.", "The undoped values hang on the gap, and the coefficient above all on the assumption that electrons and holes have the same relaxation time. At 600 K they hold only for a perfect crystal, since a real one's defects can outnumber so few carriers. At 600 K the coefficient can be tens of μV/K off, since the sums count no state over 18 kT from the Fermi level. At 300 K the gap is too wide for the sums to give them."]}, "run_times": {"this_property": ["r²SCAN+SOC single point with band energies, 2 runs (16 atoms, 45 k-points): 27 s (bands at 24 k-points) and 67 s (bands at 111 k-points) on 16 vCPUs (AMD EPYC).", "BoltzTraP2, band interpolation and Boltzmann transport (16 atoms, 28 bands, 95 irreducible k-points): 5 s on 4 vCPUs (Intel Xeon).", "BoltzTraP2, band interpolation and search for valleys (16 atoms, 28 bands, 95 irreducible k-points): 2 s on 4 vCPUs (Intel Xeon).", "Together these used 26 vCPU-minutes."]}}